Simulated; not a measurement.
{"formula": "Zr6CI14", "space_group": "Cmce", "property": "electric field gradients and quadrupole couplings", "method": {"name": "r²SCAN+rVV10", "program": "dft", "known_error": "In our tests on 74 crystals, 83 quadrupole couplings of various elements lay typically 10% from the measured ones, and within 25% four times in five, though small ones can be far off."}, "notes": ["The gradients are for atoms at rest. Vzz is the tensor's principal value of largest size. A coupling is the size of eQVzz/h, for the isotope's tabulated quadrupole moment Q (Stone, IAEA, INDC(NDS)-0833, 2021). A site's number counts its element's sites in the structure's order.", "Spin–orbit coupling is left out, which can move the gradients at and beside I. In our tests it moved some heavy elements' by next to nothing, and Bi's in Bi₂Se₃ by over half."], "caution": "Some of these results are doubtful; see the notes after them.", "structure": {"cell": {"a": 15.774, "b": 14.315, "c": 12.886}, "sites": [["Zr", "8f", 0, 0.1336, 0.0966], ["Zr", "16g", 0.1067, 0.0636, 0.8909], ["C", "4a", 0, 0, 0], ["I", "8d", 0.2536, 0, 0], ["I", "8e", 0.25, 0.3475, 0.25], ["I", "8f", 0, 0.1522, 0.7338], ["I", "16g", 0.1248, 0.0909, 0.2498], ["I", "16g", 0.1252, 0.2425, 0.991]], "relaxed_in": "r²SCAN+rVV10", "starting_structure": "a calculated one from the Materials Project"}, "values": {"sites": {"Zr1": {"Vzz_1e21_V_per_m2": 0.54, "asymmetry": 0.32, "isotope": "91Zr", "quadrupole_coupling_size_MHz": 2.32, "highest_NQR_line_MHz": 0.681}, "Zr2": {"Vzz_1e21_V_per_m2": -4.41, "asymmetry": 0.44, "isotope": "91Zr", "quadrupole_coupling_size_MHz": 18.8, "highest_NQR_line_MHz": 5.44}, "C": {"Vzz_1e21_V_per_m2": -0.74, "asymmetry": 0.03}, "I1": {"Vzz_1e21_V_per_m2": -21.1, "asymmetry": 0.72, "Vzz_axis": "at 89° to its shortest bond (to Zr)", "isotope": "127I", "quadrupole_coupling_size_MHz": 351, "highest_NQR_line_MHz": 97.2}, "I2": {"Vzz_1e21_V_per_m2": 37.6, "asymmetry": 0.57, "Vzz_axis": "at 24° to its shortest bond (to Zr)", "isotope": "127I", "quadrupole_coupling_size_MHz": 626, "highest_NQR_line_MHz": 178}, "I3": {"Vzz_1e21_V_per_m2": 25.8, "asymmetry": 0.85, "Vzz_axis": "at 36° to its shortest bond (to Zr)", "isotope": "127I", "quadrupole_coupling_size_MHz": 430, "highest_NQR_line_MHz": 116}, "I4": {"Vzz_1e21_V_per_m2": -23.4, "asymmetry": 0.5, "Vzz_axis": "at 90° to its shortest bond (to Zr)", "isotope": "127I", "quadrupole_coupling_size_MHz": 390, "highest_NQR_line_MHz": 112}, "I5": {"Vzz_1e21_V_per_m2": -23.0, "asymmetry": 0.51, "Vzz_axis": "at 89° to its shortest bond (to Zr)", "isotope": "127I", "quadrupole_coupling_size_MHz": 383, "highest_NQR_line_MHz": 110}}}, "ground_state": {"method": "r²SCAN+rVV10", "program": "dft", "energy_above_hull_meV_per_atom": 0, "magnetic_order": "none"}, "notes_on_the_results": {"notes": ["By Löwdin's projections, I2's p orbital along the axis of Vzz holds 1.66 electrons, and the two across it 1.90 each on average; I3's p orbital along the axis of Vzz holds 1.65 electrons, and the two across it 1.79 each on average; I4's p orbital along the axis of Vzz holds 1.84 electrons, and the two across it 1.67 each on average. These counts move charge from anions to cations, so they compare only between sites with like neighbours, and to about 0.03 electron. In our tests such counts followed large changes of a gradient, but not always those of about 10%.", "Where the asymmetry is near 1, Vzz's sign and axis say little.", "The remaining notes are on the crystal's structure and ground state.", "At its size, the gap in r²SCAN+rVV10 is typically 20 to 40% too narrow, by our tests, and can be under half the real one."]}, "run_times": {"this_property": ["r²SCAN+rVV10 single point with electric field gradients (42 atoms, 32 k-points): 72 s on 16 vCPUs (Intel Xeon).", "r²SCAN+rVV10 single point (42 atoms, 32 k-points): 2.2 min on 16 vCPUs (Intel Xeon).", "Together these used 55 vCPU-minutes."]}}